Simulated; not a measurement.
{"series": "Permittivity and gap: Ruddlesden–Popper Srₙ₊₁ZrₙO₃ₙ₊₁, as a (001) film at +2% biaxial strain", "what_changes": "n", "about": "These values are gathered from the members' own records, and the series may have further members that aren't given here. A pair of members is compared in the methods that have both. The methods disagree on it if two put it in opposite orders, each by more than any stated margin, and it's otherwise too close to tell if one is within that margin. Signs are counted likewise. A percentage is null where the mean size is within the margin. Agreement between methods doesn't show that they're right.", "quantities": [{"quantity": "1000 over the static permittivity normal to the film", "methods_and_checks": ["DFT in VASP at 0 K, in small ordered cells, from structures that the learned potential PET-MAD proposed. Each functional has its own relaxations. A ferroelectric cell's permittivity is that of one frozen domain. So a dopant or strain that makes it more polar can lower it here, and yet raise it at room temperature, by bringing the Curie point nearer. No such permittivity has a check against measurements. Of the checks against measurements that bear on such cells, r²SCAN+rVV10 passed 2 and missed 1, as the members' records say."], "members": [{"member": "1", "r²SCAN+rVV10": 73.7, "PBEsol": 71.0, "LDA": 74.7}, {"member": "2", "note": "By formal charges, its ions' shifts give a polarisation in µC/cm² of 7.7 in r²SCAN+rVV10, 9.1 in PBEsol and 9.3 in the LDA. Its own record lists a doubt.", "r²SCAN+rVV10": 58.6, "PBEsol": 55.6, "LDA": 59.2}, {"member": "3", "note": "Its own record lists a doubt.", "r²SCAN+rVV10": 51.3, "PBEsol": 48.7, "LDA": 52.4}, {"member": "∞, the perovskite", "r²SCAN+rVV10": 31.3, "PBEsol": 28.9, "LDA": 32.5}], "agreement": {"margin": 0.7, "all methods": {"on_each_member's_sign": {"agree": 4, "disagree": 0}, "on_each_pair's_order": {"agree": 6, "disagree": 0}}, "PBEsol against r²SCAN+rVV10": {"on_each_member's_sign": {"agree": 4, "disagree": 0}, "on_each_pair's_order": {"agree": 6, "disagree": 0}, "mean_difference": -2.67, "mean_absolute_difference_as_percent_of_the_mean_size": 5.0, "mean_absolute_difference_in_changes_between_members_as_percent_of_their_mean_size": 1.4}, "LDA against r²SCAN+rVV10": {"on_each_member's_sign": {"agree": 4, "disagree": 0}, "on_each_pair's_order": {"agree": 6, "disagree": 0}, "mean_difference": 0.975, "mean_absolute_difference_as_percent_of_the_mean_size": 1.8, "mean_absolute_difference_in_changes_between_members_as_percent_of_their_mean_size": 1.4}}}, {"quantity": "1000 over the mean static permittivity", "methods_and_checks": ["DFT in VASP at 0 K, in small ordered cells, from structures that the learned potential PET-MAD proposed. Each functional has its own relaxations. A ferroelectric cell's permittivity is that of one frozen domain. So a dopant or strain that makes it more polar can lower it here, and yet raise it at room temperature, by bringing the Curie point nearer. No such permittivity has a check against measurements. Of the checks against measurements that bear on such cells, r²SCAN+rVV10 passed 2 and missed 1, as the members' records say."], "members": [{"member": "1", "r²SCAN+rVV10": 41.8, "PBEsol": 37.9, "LDA": 42.6}, {"member": "2", "note": "By formal charges, its ions' shifts give a polarisation in µC/cm² of 7.7 in r²SCAN+rVV10, 9.1 in PBEsol and 9.3 in the LDA. Its own record lists a doubt.", "r²SCAN+rVV10": 30.4, "PBEsol": 28.5, "LDA": 33.4}, {"member": "3", "note": "Its own record lists a doubt.", "r²SCAN+rVV10": 26.3, "PBEsol": 25.1, "LDA": 30.4}, {"member": "∞, the perovskite", "r²SCAN+rVV10": 23.0, "PBEsol": 21.0, "LDA": 25.2}], "agreement": {"margin": 0.5, "all methods": {"on_each_member's_sign": {"agree": 4, "disagree": 0}, "on_each_pair's_order": {"agree": 6, "disagree": 0}}, "PBEsol against r²SCAN+rVV10": {"on_each_member's_sign": {"agree": 4, "disagree": 0}, "on_each_pair's_order": {"agree": 6, "disagree": 0}, "mean_difference": -2.25, "mean_absolute_difference_as_percent_of_the_mean_size": 7.4, "mean_absolute_difference_in_changes_between_members_as_percent_of_their_mean_size": 13.6}, "LDA against r²SCAN+rVV10": {"on_each_member's_sign": {"agree": 4, "disagree": 0}, "on_each_pair's_order": {"agree": 6, "disagree": 0}, "mean_difference": 2.53, "mean_absolute_difference_as_percent_of_the_mean_size": 8.3, "mean_absolute_difference_in_changes_between_members_as_percent_of_their_mean_size": 17.7}}}, {"quantity": "the permittivity between fields of ±1 MV/cm normal to the film", "methods_and_checks": ["DFT in VASP at 0 K, in small ordered cells, from structures that the learned potential PET-MAD proposed. Each functional has its own relaxations. For such cells it has no check against measurements."], "members": [{"member": "1", "r²SCAN+rVV10": 13.6, "PBEsol": 14.1, "LDA": 13.4}, {"member": "2", "note": "Its own record lists a doubt.", "r²SCAN+rVV10": 17.1, "PBEsol": 17.9, "LDA": 16.9}, {"member": "3", "note": "Its own record lists a doubt.", "r²SCAN+rVV10": 19.5, "PBEsol": 20.5, "LDA": 19.1}, {"member": "∞, the perovskite", "r²SCAN+rVV10": 32.0, "PBEsol": 34.6, "LDA": 30.7}], "agreement": {"margin": 0.9, "all methods": {"on_each_member's_sign": {"agree": 4, "disagree": 0}, "on_each_pair's_order": {"agree": 6, "disagree": 0}}, "PBEsol against r²SCAN+rVV10": {"on_each_member's_sign": {"agree": 4, "disagree": 0}, "on_each_pair's_order": {"agree": 6, "disagree": 0}, "mean_difference": 1.22, "mean_absolute_difference_as_percent_of_the_mean_size": 6.0, "mean_absolute_difference_in_changes_between_members_as_percent_of_their_mean_size": 11.3}, "LDA against r²SCAN+rVV10": {"on_each_member's_sign": {"agree": 4, "disagree": 0}, "on_each_pair's_order": {"agree": 6, "disagree": 0}, "mean_difference": -0.525, "mean_absolute_difference_as_percent_of_the_mean_size": 2.6, "mean_absolute_difference_in_changes_between_members_as_percent_of_their_mean_size": 6.1}}}, {"quantity": "the gap, in eV", "methods_and_checks": ["DFT in VASP at 0 K, in small ordered cells, from structures that the learned potential PET-MAD proposed. Each functional has its own relaxations, but for the hybrids and any G₀W₀, which are on the r²SCAN+rVV10 structures. Of the checks against measurements that bear on such cells, HSE06 passed 1 and missed none, as the members' records say."], "members": [{"member": "1", "r²SCAN+rVV10": 3.72, "PBEsol": 3.15, "LDA": 3.12, "HSE06": 4.78, "dielectric-dependent hybrid": 5.43}, {"member": "2", "note": "Its own record lists a doubt.", "r²SCAN+rVV10": 4.06, "PBEsol": 3.53, "LDA": 3.56, "HSE06": 5.12, "dielectric-dependent hybrid": 5.69}, {"member": "3", "note": "Its own record lists a doubt.", "r²SCAN+rVV10": 4.07, "PBEsol": 3.53, "LDA": 3.57, "HSE06": 5.13, "dielectric-dependent hybrid": 5.64}, {"member": "∞, the perovskite", "r²SCAN+rVV10": 4.18, "PBEsol": 3.65, "LDA": 3.69, "HSE06": 5.24, "dielectric-dependent hybrid": 5.66}], "agreement": {"margin": 0.02, "all methods": {"on_each_member's_sign": {"agree": 4, "disagree": 0}, "on_each_pair's_order": {"agree": 3, "disagree": 1, "too_close_to_tell": 2}}, "PBEsol against r²SCAN+rVV10": {"on_each_member's_sign": {"agree": 4, "disagree": 0}, "on_each_pair's_order": {"agree": 5, "disagree": 0, "too_close_to_tell": 1}, "mean_difference": -0.543, "mean_absolute_difference_as_percent_of_the_mean_size": 13.5, "mean_absolute_difference_in_changes_between_members_as_percent_of_their_mean_size": 9.4}, "LDA against r²SCAN+rVV10": {"on_each_member's_sign": {"agree": 4, "disagree": 0}, "on_each_pair's_order": {"agree": 5, "disagree": 0, "too_close_to_tell": 1}, "mean_difference": -0.522, "mean_absolute_difference_as_percent_of_the_mean_size": 13.0, "mean_absolute_difference_in_changes_between_members_as_percent_of_their_mean_size": 23.7}, "HSE06 against r²SCAN+rVV10": {"on_each_member's_sign": {"agree": 4, "disagree": 0}, "on_each_pair's_order": {"agree": 5, "disagree": 0, "too_close_to_tell": 1}, "mean_difference": 1.06, "mean_absolute_difference_as_percent_of_the_mean_size": 26.5, "mean_absolute_difference_in_changes_between_members_as_percent_of_their_mean_size": 0.0}, "dielectric-dependent hybrid against r²SCAN+rVV10": {"on_each_member's_sign": {"agree": 4, "disagree": 0}, "on_each_pair's_order": {"agree": 3, "disagree": 1, "too_close_to_tell": 2}, "mean_difference": 1.6, "mean_absolute_difference_as_percent_of_the_mean_size": 39.9, "mean_absolute_difference_in_changes_between_members_as_percent_of_their_mean_size": 54.0}}}]}